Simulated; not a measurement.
{"formula": "Zr5Sb3S", "space_group": "P6_3/mcm", "property": "dilute substitutional solute", "of": {"solute": "Al"}, "method": {"name": "r²SCAN supercell, relaxed in a fixed cell and corrected for its strain", "program": "dft", "known_error": "In pure non-magnetic metals, plain r²SCAN missed 22 measured heats of solution by 0.13 eV on average and up to 0.5, 32 changes of volume by 0.6 Å³ and up to 3.8, with transition metals' the worst, and 18 bindings with a vacancy by 0.07 eV and up to 0.2, and all three heats at saturation were 0.3 to 0.7 eV too high; no compound was checked."}, "notes": ["One atom of Al took the place of one of Sb or S or Zr in a supercell of 54 atoms that repeats every 10.4 Å, and the atoms were relaxed in the fixed cell. Each of four unlike sites was calculated.", "An element's sites are numbered in the order in which the structure lists them.", "The values leave out spin–orbit coupling."], "structure": {"cell": {"a": 8.463, "c": 6.089}, "sites": [["Zr", "4d", "1/3", "2/3", 0], ["Zr", "6g", 0.2507, 0, 0.25], ["Sb", "6g", 0.6022, 0, 0.25], ["S", "2b", 0, 0, 0]], "relaxed_in": "r²SCAN", "starting_structure": "a calculated one from the Materials Project"}, "values": {"replaces": "Sb", "heat_of_solution_from_its_element_eV": -0.62, "chemical_potential_of_the_replaced_atom_for_that_heat_from_its_element_eV": -0.97, "heat_of_solution_at_saturation_eV": 0.01, "change_of_volume_Å3_per_solute_atom": -3.8}, "ground_state": {"method": "r²SCAN", "program": "dft", "energy_above_hull_meV_per_atom": 0, "magnetic_order": "none"}, "notes_on_the_results": {"notes": ["Its heat of solution on Sb is −0.62 eV, counted from fcc Al (space group Fm-3m), so dissolving it gives off heat. That is for the growth of the host that favours the solute most, with a chemical potential, counted from the element at 0 K, of −0.97 eV for Sb, in equilibrium with solid ZrS (structure by analogy) and solid Zr₁₀Sb₇ from our own calculations. The heat would be 0.38 eV on S, 1.22 eV on Zr1 and 1.99 eV on Zr2, in the growth that favours each. So those differences needn't be site preferences. The Al prefers the site of Sb to that of S by 1.00 eV where the host is grown poorest in Sb or S, and the site of Sb to that of S by 0.92 eV where it is poorest in Zr. At saturation the heat on Sb is 0.01 eV, with chemical potentials, counted from the elements at 0 K, of −0.63 eV for Al and −0.97 eV for Sb, in equilibrium with solid ZrS (structure by analogy), solid Zr₁₀Sb₇ from our own calculations and solid Zr₅AlSb₃ from the Materials Project. That heat depends on how stable solid ZrS and solid Zr₁₀Sb₇ really are, for which only a predicted structure was used. With little or no cost even then, it may dissolve far beyond the dilute limit, or form a compound that isn't listed.", "With the Al on Sb, relaxing moves the nearest atoms: 9 Zr by 0.04 Å inwards on average; 2 Sb by 0.12 Å inwards. The Al ends 0.04 Å off the site, and as nearest neighbours has 9 Zr at 2.91 to 3.26 Å and 2 Sb at 3.36 Å. By the cell's stress and the host's bulk modulus, each atom of Al would shrink the crystal by 3.8 Å³, or 18% of a mean atom's volume. This state has no moments, and no run started with one on the solute.", "On S the Al would change the volume by +3.1 Å³, and has 6 Zr at 2.72 Å and 2 S at 2.81 Å. On Zr1 it would change the volume by −0.8 Å³, and has 8 Zr at 2.86 to 3.59 Å and 6 Sb at 3.02 Å. On Zr2 it would change the volume by +3.1 Å³, ends 0.85 Å off the site, and has 1 S at 2.40 Å and 2 Sb at 2.73 to 2.78 Å.", "No site between the atoms was calculated. Each cell was relaxed again after the Al had been pushed 0.3 Å off its place, so that no symmetry could hold it. That gained no more than 0.02 eV. A lower form may still have been missed. Zero-point motion and the entropy of vibrations are left out."]}, "run_times": {"this_property": ["Choice of a supercell: 3 s on 16 vCPUs (AMD EPYC).", "r²SCAN single point, 11 runs: from 18 s (18 atoms, 384 k-points) to 2.6 min (54 atoms, 128 k-points) on 16 vCPUs, summing to 14 min.", "r²SCAN relaxation in a fixed cell, 12 runs (54 atoms, 3×3×3 k-mesh): from 24 s (4 steps) to 2.3 min (6 steps) on 16 vCPUs, summing to 16 min.", "Together these used 8.0 vCPU-hours.", "Its runs, timed or not, include those on the perfect crystal, but not any shared ones behind its elements' energies and its competing phases."]}}